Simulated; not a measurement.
{"formula": "Na3Sc2(PO4)3", "space_group": "Cc", "property": "elastic stiffness", "method": {"name": "r²SCAN, from the stresses under strains of about 1% with the atoms relaxed, at 0 K", "program": "dft", "known_error": "In our tests of r²SCAN on semiconductors and insulators without moments, the bulk modulus was typically 6% from the measured one (167 crystals), and the shear modulus 4%, mostly too high (57)."}, "notes": ["The constants are the independent ones, in Voigt's notation, with x along a and y in the plane of a and b.", "The first three moduli are a polycrystal's, as Hill's means of Reuss's and Voigt's bounds, and they give the sound speeds and the Debye temperature. The hydrostatic bulk modulus is a single crystal's, in the limit of zero pressure. The minimum conductivity is Cahill's estimate of what vibrations alone would carry in the same solid fully disordered, at high temperature, and isn't the crystal's.", "An elastically stable crystal can still have unstable vibrations.", "The remaining notes are on the crystal's structure and ground state.", "The gap in r²SCAN is typically 20 to 30% too narrow, by our tests."], "values": {"bulk_modulus_GPa": 88.1, "shear_modulus_GPa": 47.2, "young_modulus_GPa": 120, "poisson_ratio": 0.27, "elastically_stable": true, "elastic_constants_GPa": {"C11": 158, "C12": 59.5, "C13": 64.3, "C22": 179, "C23": 62.0, "C33": 105, "C44": 45.7, "C55": 62.9, "C66": 53.3, "C15": 14.2, "C25": -7.2, "C35": 6.3, "C46": -8.1}, "density_g_per_cm3": 2.82, "hydrostatic_bulk_modulus_GPa": 85.7, "bulk_modulus_bounds_GPa": [85.7, 90.5], "shear_modulus_bounds_GPa": [44.8, 49.5], "universal_anisotropy_index": 0.58, "bulk_over_shear_modulus": 1.87, "young_moduli_along_x_y_z_GPa": [113, 136, 69.8], "linear_compressibilities_along_x_y_z_per_TPa": [2.93, 2.36, 6.39], "longitudinal_sound_speed_km_per_s": 7.32, "transverse_sound_speed_km_per_s": 4.09, "mean_sound_speed_km_per_s": 4.55, "debye_temperature_K": 576, "minimum_lattice_thermal_conductivity_W_per_m_K": 1.6}, "measured": ["Measured on Na3Sc2(PO4)3 (monoclinic): density 2.81 g/cm³."], "structure": {"cell": {"a": 15.402, "b": 8.931, "c": 9.108, "beta": 123.4}, "sites": [["Na", "4a", 0, 0.075, 0], ["Na", "4a", 0.1398, 0.3514, 0.7616], ["Na", "4a", 0.3339, 0.1098, 0.0841], ["Sc", "4a", 0.2274, 0.2531, 0.2667], ["Sc", "4a", 0.4261, 0.247, 0.8708], ["P", "4a", 0.1866, 0.1096, 0.5823], ["P", "4a", 0.3308, 0.4543, 0.0719], ["P", "4a", 0.4686, 0.1095, 0.5602], ["O", "4a", 0.072, 0.3136, 0.1208], ["O", "4a", 0.0813, 0.1787, 0.5265], ["O", "4a", 0.1814, 0.0607, 0.1039], ["O", "4a", 0.2129, 0.1336, 0.4448], ["O", "4a", 0.2539, 0.348, 0.0781], ["O", "4a", 0.2672, 0.4506, 0.4045], ["O", "4a", 0.27, 0.1815, 0.7602], ["O", "4a", 0.3845, 0.1831, 0.3856], ["O", "4a", 0.3903, 0.4472, 0.7361], ["O", "4a", 0.4111, 0.3601, 0.0615], ["O", "4a", 0.4409, 0.1271, 0.6972], ["O", "4a", 0.4759, 0.0603, 0.0397]], "relaxed_in": "r²SCAN", "starting_structure": "a calculated one from the Materials Project"}, "ground_state": {"method": "r²SCAN", "program": "dft", "energy_above_hull_meV_per_atom": 0, "magnetic_order": "none"}, "run_times": {"this_property": ["r²SCAN relaxation in a fixed cell for the elastic constants, 9 runs (40 atoms, 48 k-points): from 62 s (3 steps) to 2.3 min (6 steps) on 16 vCPUs (Intel Xeon), summing to 14 min."]}}